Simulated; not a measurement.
{"formula": "Ag2SnTeS2", "space_group": "Cmc2_1", "property": "Raman spectrum", "method": {"name": "harmonic modes at Γ, from force constants by displacements in r²SCAN+rVV10, and Born charges and Raman tensors by perturbation theory in r²SCAN, with Placzek's formula for a powder's areas at 532 nm and 300 K, off resonance", "program": "The DFT code, with our own scripts for the modes, their symmetries and their areas", "known_error": "In our tests on 40 insulators, half of 110 measured Raman lines were met within 1.4%, and nine in ten within 7%."}, "notes": ["Strongest means of largest area. Widths aren't calculated, and a narrow line may stand taller.", "Only a few kinds of bond are examined in naming a mode's motion, so it may also stretch others.", "Stability away from Γ wasn't calculated.", "The values leave out spin–orbit coupling.", "The remaining notes are on the crystal's structure and ground state.", "r²SCAN+rVV10 puts Cu's and Ag's filled d levels too high, so such a compound's gap is typically 0.6 to 1.1 eV too narrow, and can close."], "caution": "Some of these results are doubtful; see the notes after them.", "structure": {"cell": {"a": 12.358, "b": 7.323, "c": 7.091}, "sites": [["Ag", "8b", 0.1831, 0.1474, 0], ["Sn", "4a", 0, 0.3117, 0.4404], ["Te", "4a", 0, 0.3203, 0.8373], ["S", "8b", 0.1658, 0.1672, 0.3528]], "relaxed_in": "r²SCAN+rVV10", "starting_structure": "a calculated one from the Alexandria database"}, "values": {"lines_allowed_by_symmetry": 33, "strongest_line_cm-1": null, "strongest_line_percent_of_area": null, "strongest_line_efficiency_1e-9_per_cm_per_sr": null, "total_efficiency_1e-9_per_cm_per_sr": null, "lines": [{"frequency_cm-1": 19, "symmetry": "A2", "area_percent_of_strongest": null, "kinetic_energy_and_motion": "Ag 61%, Te 27%"}, {"frequency_cm-1": 23, "symmetry": "A1", "area_percent_of_strongest": null, "kinetic_energy_and_motion": "Ag 65%"}, {"frequency_cm-1": 26, "symmetry": "A2", "area_percent_of_strongest": null, "kinetic_energy_and_motion": "Ag 80%"}, {"frequency_cm-1": 32, "symmetry": "B1", "area_percent_of_strongest": null, "kinetic_energy_and_motion": "Ag 86%"}, {"frequency_cm-1": 40, "symmetry": "B1", "area_percent_of_strongest": null, "kinetic_energy_and_motion": "Ag 61%, Sn 21%"}, {"frequency_cm-1": 50, "symmetry": "B2", "area_percent_of_strongest": null, "kinetic_energy_and_motion": "Ag 74%"}, {"frequency_cm-1": 50, "symmetry": "A1", "area_percent_of_strongest": null, "kinetic_energy_and_motion": "Ag 77%"}, {"frequency_cm-1": 54, "symmetry": "A2", "area_percent_of_strongest": null, "kinetic_energy_and_motion": "Ag 59%, Sn 29%"}, {"frequency_cm-1": 59, "symmetry": "B2", "area_percent_of_strongest": null, "kinetic_energy_and_motion": "Ag 48%, Sn 29%, Te 18%"}, {"frequency_cm-1": 59, "symmetry": "A1", "area_percent_of_strongest": null, "kinetic_energy_and_motion": "Ag 35%, Sn 34%, Te 29%"}, {"frequency_cm-1": 86, "symmetry": "B2", "area_percent_of_strongest": null, "kinetic_energy_and_motion": "Ag 58%, Te 23%, Sn 19%"}, {"frequency_cm-1": 87, "symmetry": "A1", "area_percent_of_strongest": null, "kinetic_energy_and_motion": "Ag 54%, Sn 22%, Te 21%"}, {"frequency_cm-1": 99, "symmetry": "B1", "area_percent_of_strongest": null, "kinetic_energy_and_motion": "Ag 53%, Te 39%"}, {"frequency_cm-1": 105, "symmetry": "B2", "area_percent_of_strongest": null, "kinetic_energy_and_motion": "Ag 61%, Te 24%"}, {"frequency_cm-1": 106, "symmetry": "A2", "area_percent_of_strongest": null, "kinetic_energy_and_motion": "Te 71%, Ag 25%"}, {"frequency_cm-1": 112, "symmetry": "A2", "area_percent_of_strongest": null, "kinetic_energy_and_motion": "Ag 59%, Sn 31%"}, {"frequency_cm-1": 120, "symmetry": "B1", "area_percent_of_strongest": null, "kinetic_energy_and_motion": "Ag 42%, Te 28%, Sn 24%"}, {"frequency_cm-1": 151, "symmetry": "A1", "area_percent_of_strongest": null, "kinetic_energy_and_motion": "Te 51%, Sn 43%"}, {"frequency_cm-1": 162, "symmetry": "B2", "area_percent_of_strongest": null, "kinetic_energy_and_motion": "Te 55%, Sn 39%"}, {"frequency_cm-1": 167, "symmetry": "A1", "area_percent_of_strongest": null, "kinetic_energy_and_motion": "Sn 48%, Te 48%"}, {"frequency_cm-1": 178, "symmetry": "B2", "area_percent_of_strongest": null, "kinetic_energy_and_motion": "Sn 59%, Te 40%"}, {"frequency_cm-1": 209, "symmetry": "B2", "area_percent_of_strongest": null, "kinetic_energy_and_motion": "S 84%; stretches Ag–S"}, {"frequency_cm-1": 212, "symmetry": "B1", "area_percent_of_strongest": null, "kinetic_energy_and_motion": "S 94%; stretches Ag–S"}, {"frequency_cm-1": 216, "symmetry": "A2", "area_percent_of_strongest": null, "kinetic_energy_and_motion": "S 94%; stretches Ag–S"}, {"frequency_cm-1": 216, "symmetry": "A1", "area_percent_of_strongest": null, "kinetic_energy_and_motion": "S 81%; stretches Ag–S"}, {"frequency_cm-1": 233, "symmetry": "A1", "area_percent_of_strongest": null, "kinetic_energy_and_motion": "S 87%; stretches Ag–S"}, {"frequency_cm-1": 239, "symmetry": "A2", "area_percent_of_strongest": null, "kinetic_energy_and_motion": "S 88%; stretches Ag–S"}, {"frequency_cm-1": 241, "symmetry": "B1", "area_percent_of_strongest": null, "kinetic_energy_and_motion": "S 88%; stretches Ag–S"}, {"frequency_cm-1": 247, "symmetry": "B2", "area_percent_of_strongest": null, "kinetic_energy_and_motion": "S 96%; stretches Ag–S"}, {"frequency_cm-1": 332, "symmetry": "B2", "area_percent_of_strongest": null, "kinetic_energy_and_motion": "S 91%; stretches Sn–S"}, {"frequency_cm-1": 341, "symmetry": "A1", "area_percent_of_strongest": null, "kinetic_energy_and_motion": "S 89%; stretches Sn–S"}, {"frequency_cm-1": 353, "symmetry": "A2", "area_percent_of_strongest": null, "kinetic_energy_and_motion": "S 77%, Sn 23%; stretches Sn–S"}, {"frequency_cm-1": 355, "symmetry": "B1", "area_percent_of_strongest": null, "kinetic_energy_and_motion": "S 78%, Sn 22%; stretches Sn–S"}], "optical_modes_by_where_symmetry_allows_them": {"Raman": "8A2", "Raman and infrared": "9A1 + 7B1 + 9B2"}, "mean_electronic_permittivity": 9.03}, "ground_state": {"method": "r²SCAN+rVV10", "program": "dft", "energy_above_hull_meV_per_atom": 79, "magnetic_order": "none"}, "notes_on_the_results": {"notes": ["In r²SCAN+rVV10 the least direct gap is only 0.52 eV, under our limit of 0.7 eV, below which a response of third order depends strongly on the gap, and may not be converged. So the lines' areas are unsettled, and nothing that rests on them counts as a value.", "Its lines under 50 cm⁻¹ aren't counted among the strongest, in the shares or in the efficiencies. They lie close to the laser's own line, and their areas go nearly as the inverse square of an unsure frequency. As calculated, and in percent of the strongest line above 50 cm⁻¹, those areas are under 1 at 19, 5 at 23, 2 at 26, 11 at 32 and under 1 at 40 cm⁻¹.", "By the unsettled areas, the line of largest area above 50 cm⁻¹, at 341 cm⁻¹ and of symmetry A1, has an efficiency of 32006 × 10⁻⁹ per cm and steradian, and 38% of the area of all the transverse lines above 50 cm⁻¹. Together, they have 83789 × 10⁻⁹ per cm and steradian.", "The line at 151 cm⁻¹ is 76% as strong as the strongest, so the calculation's error could make them change places.", "In the vibration at 341 cm⁻¹, with the largest move of an atom taken as 0.1 Å, the first-order changes of length include +0.11 Å for Sn–S (2.39 Å long), −0.04 to −0.03 Å for Ag–S (2.51 to 2.54 Å long) and −0.02 to −0.01 Å for Sn–Te (2.79 to 2.81 Å long).", "With a least direct gap of only 0.52 eV in r²SCAN+rVV10, the Raman strengths are rough, and in our test a gap of 1.2 eV gave ZnO the wrong strongest line. They grow fast as a gap narrows, so any error in the gap shows in them, and a laser of 2.33 eV that is near the real gap, or above it, gives other strengths, by resonance.", "The lowest frequency is too near zero to tell whether the crystal would distort, since for such a vibration a real one under 20 cm⁻¹ can't be told from an imaginary one.", "Polar modes are given at their transverse frequencies, with only the Raman area that is scattered within about 15 cm⁻¹ of those. Their longitudinal and oblique waves scatter at other frequencies, up to 372 cm⁻¹, and are left out of the lines, the total and the shares."]}, "run_times": {"this_property": ["r²SCAN+rVV10 finite-difference Γ-point phonons with their ground state (12 atoms, 120 k-points): 4.5 min on 16 vCPUs (Intel Xeon).", "r²SCAN DFPT permittivity and Born charges with their ground state (12 atoms, 120 k-points, further k-points of its own for the field's response): 92 s on 16 vCPUs (AMD EPYC).", "r²SCAN DFPT Raman tensors and χ⁽²⁾ with their ground state (12 atoms, 4×4×4 k-mesh, 392-point k-mesh for the density and further k-points of its own for the field's response): 40 min on 16 vCPUs (Intel Xeon).", "Together these used 12 vCPU-hours."]}}